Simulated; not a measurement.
{"formula": "CsK2ScCl6", "space_group": "R3", "property": "refractive index and optical absorption", "method": {"name": "r²SCAN+rVV10 by independent particles, moved to HSE06's gap, without excitons, local fields, phonons or spin–orbit coupling", "program": "dft", "known_error": "In our tests on 54 crystals with direct gaps over 1.2 eV, it missed the refractive index measured below the gap by 3% on average, while Abbe numbers were about a quarter too high, and absorption near the edge was often only half the measured."}, "notes": ["The onsets rest on HSE06's gap, which is too narrow in such halides, and leave out excitons, which lower a real edge and so take back part of that error. In our tests on five, that gap lay from 1.5 eV under the measured edge of absorption to 0.3 above it.", "Coordinates of k are in the reciprocal axes of the conventional cell.", "The remaining notes are on the crystal's structure and ground state.", "The gap of a halide in r²SCAN+rVV10 is typically 25 to 35% too narrow, by our tests."], "values": {"refractive_index_at_long_wavelengths": 1.6, "electronic_permittivity": 2.57, "refractive_index_at_589_nm": 1.62, "refractive_index_at_589_nm_by_polarisation": {"across c": 1.63, "along c": 1.62}, "birefringence_at_long_wavelengths": 0.003, "birefringence_at_589_nm": 0.003, "abbe_number": 39, "onset_of_direct_absorption_at_1_per_μm_eV": 5.87, "onset_above_band_gap_eV": 0.03, "onset_of_direct_absorption_at_10_per_μm_eV": 5.92, "direct_absorption_at_589_nm_per_μm": 0, "efficiency_of_an_ideal_solar_cell_0.5_μm_thick_by_direct_absorption_percent": 0.0}, "structure": {"cell": {"a": 7.633, "c": 19.649}, "sites": [["Cs", "3a", 0, 0, 0], ["K", "3a", 0, 0, 0.2017], ["K", "3a", 0, 0, 0.7224], ["Sc", "3a", 0, 0, 0.5174], ["Cl", "9b", 0.0676, 0.3844, 0.1143], ["Cl", "9b", 0.0859, 0.6878, 0.2627]], "relaxed_in": "r²SCAN+rVV10", "starting_structure": "a calculated one from the Alexandria database"}, "ground_state": {"method": "r²SCAN+rVV10", "program": "dft", "energy_above_hull_meV_per_atom": 69, "magnetic_order": "none"}, "notes_on_the_results": {"notes": ["Every transition is moved up by 1.19 eV, which makes the least direct gap 5.87 eV, as in HSE06. The band gap in HSE06 is 5.84 eV, and without phonons nothing is absorbed between the two.", "The transition across r²SCAN+rVV10's least direct gap, at the zone-boundary point k = (0.5, 0, 0.5), is weak: its Kane energy 2|p|²/m is 0.07 eV, as a mean over polarisations (0.08 across c and 0.03 along c). That is summed over the 2 transitions within about 0.03 eV of the lowest. The first transition at that point whose mean Kane energy is 1 eV or more lies 1.70 eV higher. But absorption is strong just above that gap, so the transition across the least direct gap doesn't describe the edge.", "Up to 13 eV, the mean ε₂, smoothed by 0.1 eV, has 5 peaks, of which the lowest in energy and the most prominent are 4.0 at 6.4 eV, 3.2 at 7.5 eV, 3.4 at 8.6 eV and 2.6 at 11.8 eV."]}, "run_times": {"this_property": ["HSE06 single point with band energies (10 atoms, 16 k-points, bands at 5 k-points): 37 s on 16 vCPUs (Intel Xeon).", "r²SCAN+rVV10 single point with independent-particle optics (10 atoms, 4×4×4 k-mesh, 103 bands, k·p interpolation between the k-points): 52 s on 4 vCPUs (Intel Xeon).", "r²SCAN+rVV10 single point with independent-particle optics (10 atoms, 4×4×4 k-mesh, 1 k-point for the optics, 37 empty bands): 67 s on 4 vCPUs (Intel Xeon).", "Together these used 18 vCPU-minutes."]}}